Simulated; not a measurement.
{"formula": "Y4PdAg2Al", "space_group": "R-3m", "property": "Bader charges", "method": {"name": "r²SCAN, with Bader's analysis of the density", "program": "our DFT code", "known_error": "In our tests on over 100 crystals, our DFT code's and VASP's mean charges of an element differed by 0.01 e in the median, and by about 0.3 e at most, in perchlorates, where our DFT code's match a calculation with all the electrons."}, "notes": ["A Bader charge is not an oxidation state: in a salt it's usually smaller, and in an alloy it also counts how the atoms share the space.", "Our own script averages the atoms' charges, and gives any maximum of the density on a bond between two like atoms of a non-metal or metalloid to those atoms.", "Electrons between the atoms, as in an electride, count as an atom's unless the density has a maximum there."], "values": {"mean_charges_e": {"Y": 1.56, "Pd": -1.98, "Ag": -1.47, "Al": -1.32}, "mean_basin_volumes_Å3": {"Y": 16.9, "Pd": 31.1, "Ag": 28.8, "Al": 29.3}}, "structure": {"cell": {"a": 5.079, "c": 24.925}, "sites": [["Y", "6c", 0, 0, 0.1202], ["Y", "6c", 0, 0, 0.3716], ["Pd", "3a", 0, 0, 0], ["Ag", "6c", 0, 0, 0.243], ["Al", "3b", 0, 0, 0.5]], "relaxed_in": "r²SCAN", "starting_structure": "a calculated one from the Alexandria database"}, "ground_state": {"method": "r²SCAN", "program": "our DFT code", "energy_above_hull_meV_per_atom": 12, "magnetic_order": "none"}, "run_times": {"this_property": ["Our DFT code, r²SCAN single point with Bader charges (8 atoms, 500 k-points): 14 s on 4 vCPUs (AMD EPYC)."]}}